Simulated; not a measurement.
{"material": "amorphous Ge₅₀Sb₂₀S₃₀", "nominal_atomic_percent": {"Ge": 50.0, "S": 30.0, "Sb": 20.0}, "how_its_cells_were_made": "A learned potential (a NEP) cooled 6 melts of about 100 atoms (starting temperature 1200 K) at 0.7 K/ps, under 0.3 GPa, and another, PET-MAD, annealed them. VASP, in r²SCAN+rVV10 without spin, then relaxed each glass's atoms and volume at 0 K. The melts were cooled under a load, which was chosen to bring six trial glasses near their measured densities. So fast a quench leaves more disorder than a real glass has, and the composition may really crystallise or unmix.", "cell": "Number 2 of 6. One cell's values scatter about the glass's.", "atoms_in_the_cell": {"Ge": 50, "S": 30, "Sb": 20}, "structure": {"method": "A learned potential's quench, last relaxed in r²SCAN+rVV10 by our DFT code.", "cubic_cell_side_angstrom": 13.53, "positions_angstrom": {"Ge": [[9.96, 3.14, 10.92], [3.52, 5.84, 0.27], [11.81, 10.46, 13.19], [1.83, 9.22, 5.07], [0.04, 1.28, 2.92], [8.21, 11.24, 13.33], [7.81, 5.67, 6.72], [5.01, 9.61, 7.07], [10.15, 2.38, 5.02], [7.87, 10.62, 5.94], [10.22, 8.69, 12.36], [0.46, 7.62, 1.66], [6.11, 3.79, 8.88], [10.7, 12.21, 4.17], [0.93, 0.07, 0.98], [13.15, 9.9, 1.69], [13.29, 10.16, 8.18], [12.72, 0.75, 6.6], [8.84, 1.62, 7.11], [5.3, 6.25, 12.11], [1.5, 7.04, 13.02], [0.5, 8.57, 9.88], [13.12, 8.87, 6.0], [6.74, 4.37, 11.33], [8.13, 9.35, 10.55], [4.21, 6.98, 2.36], [9.84, 6.15, 5.15], [9.82, 2.95, 0.92], [9.87, 9.32, 8.7], [1.56, 11.36, 1.68], [10.82, 13.51, 11.67], [11.98, 7.71, 10.92], [7.91, 1.77, 13.17], [11.96, 6.57, 2.67], [4.31, 7.62, 10.34], [9.38, 8.88, 2.14], [5.0, 11.95, 7.76], [2.1, 7.42, 3.45], [13.32, 6.37, 6.42], [2.95, 11.43, 9.43], [1.03, 0.15, 4.91], [0.99, 6.53, 8.58], [11.66, 3.28, 9.0], [6.92, 2.11, 5.53], [2.41, 8.77, 11.41], [11.39, 4.81, 6.88], [6.18, 8.63, 9.07], [0.75, 3.73, 2.74], [3.48, 1.82, 9.41], [3.13, 1.13, 0.56]], "S": [[7.33, 11.92, 7.71], [5.62, 1.44, 9.05], [2.74, 13.5, 10.55], [11.24, 2.29, 12.66], [0.03, 11.17, 11.88], [1.24, 11.86, 7.88], [12.35, 2.95, 5.66], [11.38, 10.97, 9.08], [12.16, 4.3, 2.24], [7.96, 11.58, 11.06], [8.23, 7.3, 3.47], [1.98, 2.09, 7.78], [3.05, 8.57, 6.9], [7.28, 1.56, 3.32], [12.23, 1.1, 8.81], [7.03, 13.31, 0.4], [6.16, 9.41, 5.16], [8.97, 4.99, 11.73], [9.55, 9.24, 6.4], [10.54, 7.27, 0.86], [8.4, 3.8, 8.11], [11.0, 7.31, 8.87], [10.94, 12.87, 6.31], [9.22, 4.2, 4.06], [10.48, 12.32, 0.18], [8.38, 1.52, 10.9], [7.3, 6.67, 8.74], [6.1, 3.13, 13.15], [3.92, 1.25, 2.66], [8.44, 11.74, 4.08]], "Sb": [[5.38, 4.65, 2.89], [10.88, 1.05, 2.78], [12.8, 5.61, 12.38], [5.58, 4.43, 5.78], [3.44, 10.55, 13.39], [3.13, 4.05, 10.79], [0.34, 4.44, 10.09], [2.82, 2.05, 5.46], [3.53, 5.84, 8.5], [1.71, 5.21, 4.88], [5.41, 9.28, 1.66], [7.04, 7.8, 13.37], [4.73, 13.19, 12.4], [5.73, 13.15, 3.14], [13.5, 0.09, 12.07], [2.04, 3.63, 0.29], [2.6, 11.59, 4.13], [5.01, 0.26, 5.84], [7.83, 5.59, 1.67], [11.61, 9.66, 3.84]]}}, "density": {"method": "The volume that VASP's r²SCAN+rVV10 gave after the learned potential's quench.", "known_error": "It was about 4% under the measured density in 32 chalcogenide glasses and films.", "g_per_cm3": 4.71}, "thermal_conductivity": {"method": "Calculated by the harmonic theory of Allen and Feldman, in r²SCAN+rVV10 without spin, by our plane-wave PAW DFT code. That relaxed the cell's atoms again at its volume, to 0.003 eV/Å, and found its force constants by perturbation theory, at 300 eV and Γ. They were interpolated to 4×4×4 wavevectors. The long-ranged forces of the Born charges are left out in this cell, where the filled and empty levels at that k-point, which may be a defect's, lie within 0.5 eV, and the levels there are smeared by 0.05 eV. A mode's diffusivity sums its couplings to the others by the heat flux, and we gave that sum's delta function a Gaussian's standard deviation of 0.49 meV, which is four spacings of the lower half of the modes. The modes have Bose–Einstein statistics, and the structure is frozen at every temperature. Anharmonicity, the long free paths of sound waves, any electrons' heat and a film's interfaces are left out.", "known_error": "It usually reads low, and it failed its check on changes. For about 35 chalcogenide glasses and films at room temperature, it gave a median of about 0.75 of the measured value, and 0.6 to 1.15 for eight in ten. Most bulk selenides read about 0.7, as did Ge₂Sb₂Te₅, the best-measured film, while one laboratory's films and two Te-rich glasses mostly read high. It followed the changes among bulk Ge–Ga–Se glasses, but among like tellurides it did worse than assuming none. Other temperatures are unchecked, and many such glasses soften or crystallise below 600 K.", "at_300_k_w_per_m_k": 0.224, "along_x_y_and_z_at_300_k_w_per_m_k": [0.234, 0.219, 0.218], "by_temperature_w_per_m_k": {"100 K": 0.196, "150 K": 0.212, "200 K": 0.218, "250 K": 0.222, "300 K": 0.224, "400 K": 0.226, "500 K": 0.227, "600 K": 0.227}}, "run_times": ["r²SCAN+rVV10 relaxation, perturbation theory and Allen–Feldman sums in our DFT code (100 atoms): 612 s on 16 vCPUs (AMD EPYC)."]}